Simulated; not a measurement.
{"material": "amorphous Si₇₈P₁₂La₁₀ oxide", "nominal_atomic_percent": {"La": 3.32, "O": 66.78, "P": 3.99, "Si": 25.91}, "how_its_cells_were_made": "The learned potential PET-MAD-S 1.6 cooled 6 melts of about 100 atoms (starting temperature 3700 to 4500 K) at 81 to 98 K/ps, with its pressure corrected to DFT's, to 45% of their starting temperature, and then to 300 K in a few ps. VASP, in r²SCAN+rVV10 without spin, then relaxed each glass's atoms and volume at 0 K. Springs kept the hot anions from pairing. So fast a quench leaves more disorder than a real glass has, and the composition may really crystallise or unmix.", "cell": "Number 5 of 6. One cell's values scatter about the glass's.", "atoms_in_the_cell": {"La": 2, "O": 65, "P": 4, "Si": 26}, "structure": {"method": "A learned potential's quench, last relaxed in r²SCAN+rVV10 by our DFT code.", "cubic_cell_side_angstrom": 11.349, "positions_angstrom": {"La": [[0.8, 7.83, 2.73], [2.91, 3.91, 7.63]], "O": [[0.45, 0.84, 4.15], [9.59, 5.22, 2.5], [10.54, 10.67, 10.51], [1.14, 11.17, 6.53], [8.04, 1.1, 2.63], [4.44, 2.33, 6.8], [6.48, 7.52, 9.21], [3.23, 2.64, 10.46], [8.93, 1.09, 0.12], [3.27, 10.04, 7.67], [3.1, 4.05, 1.33], [9.43, 6.57, 0.3], [2.18, 5.39, 5.97], [7.62, 11.03, 4.82], [7.72, 9.82, 2.52], [4.33, 1.74, 1.38], [9.02, 6.97, 9.09], [5.35, 8.85, 4.29], [10.71, 1.74, 6.29], [3.67, 10.53, 1.65], [0.86, 4.08, 11.28], [6.9, 2.74, 7.74], [9.03, 3.86, 6.84], [1.21, 9.99, 3.02], [1.49, 0.68, 1.5], [5.69, 0.15, 3.02], [1.63, 6.3, 1.25], [7.19, 5.08, 9.78], [1.41, 9.66, 0.22], [7.86, 7.19, 2.47], [4.97, 1.31, 9.16], [8.06, 9.95, 11.05], [5.15, 6.2, 11.03], [8.05, 9.73, 7.07], [2.4, 1.03, 8.47], [10.1, 10.61, 5.59], [4.78, 5.28, 7.43], [9.97, 2.7, 1.91], [8.16, 2.24, 5.47], [10.07, 8.48, 2.45], [0.74, 3.5, 8.79], [0.92, 7.4, 5.11], [6.27, 10.17, 9.23], [6.39, 0.36, 7.2], [11.11, 8.11, 10.27], [7.32, 5.15, 1.03], [8.48, 0.16, 8.99], [4.86, 8.23, 6.74], [5.57, 8.76, 11.28], [3.09, 0.03, 10.71], [6.67, 4.21, 5.74], [5.9, 11.29, 0.37], [8.62, 8.61, 4.67], [11.03, 5.56, 9.74], [2.37, 7.59, 7.19], [7.36, 6.06, 7.28], [0.7, 4.19, 2.53], [3.94, 7.99, 9.29], [1.06, 10.01, 8.93], [5.45, 3.67, 0.01], [10.31, 3.6, 4.41], [3.38, 7.38, 4.9], [10.39, 0.09, 2.11], [2.22, 5.33, 9.51], [5.71, 6.51, 5.21]], "P": [[7.61, 3.27, 6.5], [0.92, 4.61, 9.8], [4.89, 7.84, 5.21], [2.13, 6.88, 5.81]], "Si": [[7.54, 6.38, 8.85], [0.36, 9.59, 10.32], [4.03, 3.05, 0.5], [9.75, 2.84, 5.67], [5.22, 7.59, 10.21], [6.02, 5.56, 6.52], [4.91, 0.24, 1.62], [8.59, 8.54, 3.02], [11.28, 0.35, 5.61], [2.38, 10.88, 0.75], [7.25, 11.18, 3.26], [3.44, 1.22, 9.72], [3.62, 8.47, 7.79], [9.02, 11.16, 10.49], [1.61, 4.72, 1.26], [7.31, 10.74, 8.12], [8.6, 9.97, 5.55], [6.28, 5.02, 11.15], [0.55, 0.04, 2.72], [6.45, 10.04, 10.85], [1.92, 10.91, 7.91], [10.49, 3.92, 2.81], [10.15, 6.82, 10.23], [9.34, 1.24, 1.68], [8.55, 6.05, 1.57], [5.55, 1.65, 7.67]]}}, "density": {"method": "The volume that VASP's r²SCAN+rVV10 gave after the learned potential's quench.", "known_error": "It was 4% from the measured density (root mean square) in 45 oxide glasses and dense films.", "g_per_cm3": 2.47}, "thermal_conductivity": {"method": "Calculated by the harmonic theory of Allen and Feldman, in r²SCAN+rVV10 without spin, by our plane-wave PAW DFT code. That relaxed the cell's atoms again at its volume, to 0.003 eV/Å, and found its force constants by perturbation theory, at 500 eV and Γ. They were interpolated to 4×4×4 wavevectors, with the long-ranged forces of the Born charges. A mode's diffusivity sums its couplings to the others by the heat flux, and we gave that sum's delta function a Gaussian's standard deviation of 1.5 meV, which is four spacings of the lower half of the modes. The modes have Bose–Einstein statistics, and the structure is frozen at every temperature. Anharmonicity, the long free paths of sound waves, any electrons' heat and a film's interfaces are left out.", "known_error": "It usually reads low, and it failed its check on films. For about 55 bulk oxide glasses at room temperature, it gave a median 0.8 of the measured value, and 0.65 to 1.1 for eight in ten. About a quarter of those were measured as diffusivities, which we multiplied by our own heat capacities. For 19 oxide and nitride films the median was 0.8 too, but that range was 0.5 to 1.6, and it predicted the changes between one laboratory's films no better than assuming none. In–Zn and In–Ga–Zn oxides read 0.45 to 0.75, and no oxide of Hf or Zr could be checked. Other temperatures are nearly unchecked, and the cold values can be much lower still, as Si₃N₄'s was at 100 K.", "at_300_k_w_per_m_k": 0.749, "along_x_y_and_z_at_300_k_w_per_m_k": [0.885, 0.692, 0.671], "by_temperature_w_per_m_k": {"100 K": 0.377, "150 K": 0.521, "200 K": 0.621, "250 K": 0.694, "300 K": 0.749, "400 K": 0.827, "500 K": 0.877, "600 K": 0.91}}, "dielectric_response": {"method": "Perturbation theory in r²SCAN+rVV10 by our DFT code, on a shifted 2×2×2 mesh, with the ions' part from the harmonic modes at Γ. One soft mode can dominate that part in a cell.", "known_error": "These weren't themselves checked against measurements. In 356 oxide cells both constants were a median 2% above those of a method in VASP, whose static constant erred by about 25% against measured oxides. That one was 1.6 to 1.8 times too high for five of nine films with much La or Zr, and only 0.4 to 0.6 of the four highest measured constants, those of Nb₂O₅, SrTa₂O₆, LaLuO₃ and a bismuth borate.", "electronic_dielectric_constant": 2.23, "static_dielectric_constant": 4.44, "mean_born_charges_e": {"La": 3.72, "O": -1.6, "P": 3.29, "Si": 3.2}}, "run_times": ["r²SCAN+rVV10 relaxation, perturbation theory with a field and Allen–Feldman sums in our DFT code (97 atoms): 406 s on 16 vCPUs (AMD EPYC)."]}